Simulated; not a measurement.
{"formula": "RhAuBi2", "space_group": "P-3m1", "property": "relaxed structure and formation energy", "method": {"name": "r²SCAN", "program": "dft", "known_error": "On compounds other than oxides and halides in our tests, it missed measured formation enthalpies by 0.06 eV per atom and volumes by 1.6% on average. Its competing phases and elements may have used any of our builds. Put on one zero, their energies agreed within 0.13 meV per atom in nine of ten, but about one magnetic run in fifty ended in another state."}, "notes": ["A learned potential took the relaxation's first steps, and DFT finished it. No distortion of lower symmetry was looked for, except any that an order of spins or orbitals brings, so the crystal may be unstable against one.", "The values with spin–orbit coupling rest on a further run, with no atom moved. All the others leave it out. In our tests on four compounds of Pb, formation energies lay 0.12 eV per atom below measured enthalpies on average without the coupling, and 0.03 below with it.", "The hull is built from a list of measured and predicted phases of these elements, in the same method. Most of those were relaxed by a learned potential and then loosely by DFT, which in a few left the potential's cell as it was.", "In our tests the cohesive energies of 22 transition metals missed by 0.4 eV per atom on average, and a compound carries its elements' errors in proportion.", "Without spin–orbit coupling, which lowers free atoms of Tl, Pb, Bi and Po, the cohesive energy is too high.", "The states at the Fermi level are averaged over about 0.1 eV.", "The formation energy is relative to fcc Rh, fcc Au and rhombohedral Bi.", "Our list of phases has no other structure of this formula, so none was compared."], "values": {"formation_energy_eV_per_atom": -0.111, "energy_above_hull_meV_per_atom": 54, "cohesive_energy_eV_per_atom": 3.47, "band_gap_eV": 0.0, "states_at_fermi_level_per_eV_per_atom": 0.57, "unenhanced_sommerfeld_coefficient_mJ_per_K2_per_mol_of_atoms": 1.34, "density_g_per_cm3": 12.71, "volume_Å3_per_atom": 23.45, "magnetic_order": "none", "formation_energy_with_spin_orbit_eV_per_atom": -0.048, "band_gap_with_spin_orbit_eV": 0.0, "states_at_fermi_level_with_spin_orbit_per_eV_per_atom": 0.56, "dimensions_of_bonding": 3, "is_polar": false, "nearest_neighbours_Å": {"Rh–Au": 2.8, "Rh–Bi": 2.81}, "neighbours": {"Rh": "2 Au at 2.80 Å and 6 Bi at 2.81 Å", "Au": "2 Rh at 2.80 Å and 6 Bi at 3.00 Å", "Bi": "3 Rh at 2.81 Å and 3 Au at 3.00 Å"}, "shortest_distances_of_other_pairs_Å": {"Bi–Bi": 3.51}, "lowest_mixture_of_other_formulas": [{"formula": "RhBi2", "space_group": "P2_1/c", "share_of_atoms": 0.75, "formation_energy_eV_per_atom": -0.22, "structure_is_from": "the Materials Project"}, {"formula": "Au", "share_of_atoms": 0.25}], "energy_above_that_mixture_meV_per_atom": 54}, "structure": {"cell": {"a": 4.4, "c": 5.595}, "sites": [["Rh", "1a", 0, 0, 0], ["Au", "1b", 0, 0, 0.5], ["Bi", "2d", "1/3", "2/3", 0.2161]], "relaxed_in": "r²SCAN", "before_relaxation": {"source": "a calculated one from the Open Quantum Materials Database", "space_group": "P-3m1", "cell": {"a": 4.442, "c": 5.636}, "sites": [["Rh", "1a", 0, 0, 0], ["Au", "1b", 0, 0, 0.5], ["Bi", "2d", "1/3", "2/3", 0.2157]]}}, "notes_on_the_results": {"notes": ["No lower state came from starting with parallel or opposed spins."]}, "run_times": {"relaxation_and_ground_state": ["The learned potential PET-MAD, first guess at the structure, which DFT may not use (4 atoms): 10 s on 4 vCPUs (AMD EPYC).", "r²SCAN single point, 8 runs: from 5 s (4 atoms, 448 k-points, light settings) to 13 s (8 atoms, 243 k-points, spin-polarised, light settings) on 4 vCPUs (AMD EPYC), summing to 60 s.", "r²SCAN single point, 2 runs (8 atoms, spin-polarised, light settings): 6 s (224 k-points) and 12 s (256 k-points) on 16 vCPUs (AMD EPYC).", "r²SCAN relaxation (4 atoms, 525 k-points, 4 steps): 11 s on 4 vCPUs (AMD EPYC).", "r²SCAN relaxation (4 atoms, 2,304 k-points, 4 steps): 11 s on 16 vCPUs (AMD EPYC).", "r²SCAN single point with band energies (4 atoms, 525 k-points, bands at 231 k-points): 11 s on 4 vCPUs (AMD EPYC).", "r²SCAN single point with density of states (4 atoms, 1,859 k-points): 19 s on 4 vCPUs (AMD EPYC).", "r²SCAN+SOC single point with density of states (4 atoms, 1,859 k-points): 23 s on 16 vCPUs (AMD EPYC).", "Together these used 21 vCPU-minutes."]}}